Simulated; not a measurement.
{"formula": "Mg2Pd3Hg", "space_group": "Cmmm", "property": "plasma frequency and Fermi velocity", "method": {"name": "r²SCAN", "program": "The DFT code and BoltzTraP2 26.3.1", "known_error": "In our tests on 28 metals, its plasma frequencies missed the measured ones by 13% in the median and were mostly too high, most of all in the magnets Fe and FeSn, at 1.7 and 2.6 times the measured."}, "notes": ["BoltzTraP2 interpolated the bands from 904 irreducible k-points. The sums over the Fermi surface are at 300 K, without spin–orbit coupling. The plasma frequency is Drude's, unscreened. All electrons are taken to have one mean free path λ, which isn't calculated. Correlations that make electrons heavier are left out."], "structure": {"cell": {"a": 4.224, "b": 12.734, "c": 3.628}, "sites": [["Mg", "4i", 0, 0.335, 0], ["Pd", "2c", 0.5, 0, 0.5], ["Pd", "4j", 0, 0.1718, 0.5], ["Hg", "2a", 0, 0, 0]], "relaxed_in": "r²SCAN", "starting_structure": "a calculated one from the Alexandria database"}, "values": {"plasma_frequency_eV": 6.0, "rms_fermi_velocity_1e5_m_per_s": 9.87, "resistivity_times_mean_free_path_1e-16_ohm_m2": 14.2, "lowest_plasma_frequency_eV": 5.18, "highest_plasma_frequency_eV": 7.2, "resistivity_times_mean_free_path_along_best_axis_1e-16_ohm_m2": 10.2, "resistivity_times_mean_free_path_along_worst_axis_1e-16_ohm_m2": 17.9}, "ground_state": {"method": "r²SCAN", "program": "dft", "energy_above_hull_meV_per_atom": 6, "magnetic_order": "none"}, "notes_on_the_results": {"notes": ["The plasma frequency is 7.20 eV along c, 5.41 along b and 5.18 along a, with a root mean square of 6.00. On their own k-mesh, these sums have 0.23 states per eV and atom at the Fermi level.", "The resistivity times λ is 10.2 × 10⁻¹⁶ Ω m² along c, 17.3 along b and 17.9 along a, with a harmonic mean of 14.2."]}, "run_times": {"this_property": ["r²SCAN single point with band energies, 3 runs (6 atoms, 432 k-points): from 17 s (bands at 136 k-points) to 22 s (bands at 320 k-points) on 4 vCPUs (Intel Xeon), summing to 59 s.", "r²SCAN single point with band energies, 2 runs (6 atoms, 432 k-points): 5 s (bands at 342 k-points) and 9 s (bands at 904 k-points) on 16 vCPUs (Intel Xeon).", "BoltzTraP2, band interpolation and Boltzmann transport, 3 runs (6 atoms): from 10 s (4 bands, 136 irreducible k-points) to 21 s (5 bands, 904 irreducible k-points) on 4 vCPUs (AMD EPYC), summing to 46 s.", "Together these used 11 vCPU-minutes."]}}